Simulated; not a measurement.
{"formula": "C16H13FO3S", "space_group": "P-1", "property": "effective masses", "method": {"name": "r²SCAN+rVV10 without spin–orbit coupling or phonons, as the bare bands' conductivity masses, averaged over each edge's carriers at 300 K", "program": "The DFT code and BoltzTraP2 26.3.1"}, "notes": ["A carrier's mass is the harmonic mean over directions.", "The distance to the next band is the least at one k-point, among the states within 0.1 eV of the edge.", "A density-of-states mass gives the effective density of states at 300 K, and can lie under the conductivity mass where a band isn't parabolic.", "Values are capped at 50 mₑ. A heavier mass is only rough, and the interpolation's noise can make it far too light.", "Coordinates of k are in the reciprocal axes of the conventional cell.", "The remaining notes are on the crystal's structure and ground state.", "In a crystal of molecules, the gap in r²SCAN+rVV10 was typically 35 to 45% narrower than by G₀W₀ in our tests."], "caution": "The crystal's structure or ground state is in some doubt; see the notes after the results.", "values": {"electron_mass_mₑ": 10, "electron_masses_by_direction_mₑ": {"at 6° from b": 4.7, "at 11° from a": 16, "at 9° from the normal to the ab plane": 42}, "electron_density_of_states_mass_mₑ": 7.9, "effective_density_of_conduction_states_at_300_K_per_cm3": 5.6e+20, "conduction_bottom_at": "zone-boundary point k = (0, 0.5, 0.5)", "distance_to_the_next_conduction_band_eV": 0.06, "hole_mass_mₑ": 16, "hole_masses_by_direction_mₑ": {"along a": 7.4, "at 3° from the normal to the ab plane": 18, "normal to the ac plane": "over 50"}, "hole_density_of_states_mass_mₑ": 9.0, "effective_density_of_valence_states_at_300_K_per_cm3": 6.8e+20, "valence_top_at": "zone-boundary point k = (0.5, 0.5, 0)", "distance_to_the_next_valence_band_eV": 0.08}, "structure": {"cell": {"a": 7.223, "b": 9.34, "c": 10.127, "alpha": 85.48, "beta": 76.45, "gamma": 82.39}, "sites": [["C", "2i", 0.0209, 0.0484, 0.3159], ["C", "2i", 0.0313, 0.1504, 0.8583], ["C", "2i", 0.1367, 0.9153, 0.1099], ["C", "2i", 0.1465, 0.0182, 0.6516], ["C", "2i", 0.1605, 0.0149, 0.199], ["C", "2i", 0.1692, 0.1175, 0.7403], ["C", "2i", 0.1913, 0.6268, 0.3766], ["C", "2i", 0.2208, 0.5362, 0.8465], ["C", "2i", 0.2266, 0.5511, 0.4925], ["C", "2i", 0.2266, 0.5481, 0.2607], ["C", "2i", 0.2488, 0.498, 0.7043], ["C", "2i", 0.2867, 0.8794, -0.016], ["C", "2i", 0.2967, 0.4041, 0.498], ["C", "2i", 0.3114, 0.3729, 0.6369], ["C", "2i", 0.2939, 0.4017, 0.2664], ["C", "2i", 0.3329, 0.3252, 0.3812], ["H", "2i", 0.0415, 0.1278, 0.382], ["H", "2i", 0.058, 0.2242, 0.9275], ["H", "2i", 0.071, 0.5798, 0.8849], ["H", "2i", 0.1419, 0.7414, 0.3752], ["H", "2i", 0.2052, 0.5996, 0.165], ["H", "2i", 0.2213, 0.8585, 0.9016], ["H", "2i", 0.2582, 0.9913, 0.5622], ["H", "2i", 0.2598, 0.4423, 0.9092], ["H", "2i", 0.29, 0.0677, 0.175], ["H", "2i", 0.3092, 0.6206, 0.8526], ["H", "2i", 0.374, 0.9677, 0.9503], ["H", "2i", 0.383, 0.7839, 0.0038], ["H", "2i", 0.3896, 0.2118, 0.3794], ["O", "2i", 0.1991, 0.6071, 0.6176], ["O", "2i", 0.4243, 0.2227, 0.8353], ["O", "2i", 0.4792, 0.8727, 0.3977], ["S", "2i", 0.3797, 0.2036, 0.7065], ["F", "2i", 0.3253, 0.3308, 0.1499]], "relaxed_in": "r²SCAN+rVV10", "starting_structure": "a measured one from the Crystallography Open Database"}, "ground_state": {"method": "r²SCAN+rVV10", "program": "dft", "energy_above_hull_meV_per_atom": 232, "magnetic_order": "none"}, "notes_on_the_results": {"notes": ["Holes, whose edge lies at the zone-boundary point k = (0.5, 0.5, 0): 7.42 mₑ along a, 18.4 at 3° from the normal to the ab plane and 1300 normal to the ac plane, with a harmonic mean of 15.8. Their density-of-states mass, with all bands and valleys, is 8.99 mₑ. At the edge's own wavevector, the next band lies 0.32 eV lower. Among the states within 0.1 eV of the edge, that vertical distance falls to about 0.08 eV.", "The remaining notes are on the crystal's structure and ground state.", "The crystal's relaxation moved far from the starting structure.", "Its volume ends 7% smaller and its cell's c ends 10% shorter than in the measured structure from which it began. The calculation leaves out thermal and zero-point expansion."], "on_the_method": {"known_error": "We have no test on crystals of molecules or on bands as narrow as its electrons' and holes', whose masses depend strongly on the functional, and whose real carriers often hop as small polarons."}}, "run_times": {"this_property": ["r²SCAN+rVV10 single point with band energies, 4 runs (68 atoms, 18 k-points): from 16 s (bands at 46 k-points) to 66 s (bands at 320 k-points) on 16 vCPUs, summing to 2.9 min.", "BoltzTraP2, band interpolation and Boltzmann transport (68 atoms, 8 bands, 290 irreducible k-points): 3 s on 4 vCPUs (AMD EPYC).", "Together these used 46 vCPU-minutes."]}}